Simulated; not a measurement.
{"formula": "Hg2SnSiP4", "space_group": "I-4", "property": "second-order optical susceptibility", "method": {"name": "r²SCAN perturbation theory to third order, for the electrons at low frequency with the ions held", "program": "The DFT code, with our own scripts for the figures over directions", "known_error": "In our tests on CdTe, ZnGeP₂, GaAs and ZnO, whose gaps in r²SCAN are under 1.5 eV, the largest entries were 1.2, 1.2, 1.35 and 3.2 times those measured with infrared light (ZnO's by Zu et al., arXiv:2304.14532), and a smaller entry was far rougher."}, "notes": ["The response has local fields but no excitons, and keeps r²SCAN's own gap, which is about 0.8 eV on its k-mesh, though a mesh can miss the band edges.", "d is half of χ⁽²⁾, in Voigt's notation with x, y and z along a, b and c. Symmetry, and Kleinman's at low frequency, gives the entries that aren't listed, and all change sign in the inverted crystal.", "A powder's d is Kurtz and Perry's root mean square over orientations, which ignores phase matching. The largest d is a size, without its sign.", "The tests that give the known error had no compound of Hg.", "The values leave out spin–orbit coupling."], "caution": "The crystal's structure or ground state is in some doubt; see the notes after the results.", "structure": {"cell": {"a": 5.782, "c": 11.119}, "sites": [["Hg", "2a", 0, 0, 0], ["Hg", "2c", 0, 0.5, 0.25], ["Sn", "2b", 0, 0, 0.5], ["Si", "2d", 0, 0.5, 0.75], ["P", "8g", 0.225, 0.2711, 0.6338]], "relaxed_in": "r²SCAN", "starting_structure": "a calculated one from the Open Quantum Materials Database"}, "values": {"powder_d_pm_per_V": 170, "largest_d_with_pump_and_harmonic_polarised_alike_pm_per_V": 232, "light_polarised_for_that_d": "at θ = 55° from z and φ = −39° from x", "d_pm_per_V": {"d14": 196, "d31": -42.0}, "refractive_indices_for_light_polarised": {"across c": 3.646, "along c": 3.609}, "miller_ratio_pm_per_V": 0.093}, "ground_state": {"method": "r²SCAN", "program": "dft", "energy_above_hull_meV_per_atom": 16, "magnetic_order": "none"}, "notes_on_the_results": {"notes": ["Miller's ratio is the powder's d over the cube of the mean linear susceptibility. The run bounds its own numerical error at 0.02 pm/V in an entry of d.", "The remaining notes are on the crystal's structure and ground state.", "Without spin–orbit coupling, a narrow gap in r²SCAN of a compound of Sb, Te, Hg or Tl can be too wide as well as too narrow."]}, "run_times": {"this_property": ["r²SCAN DFPT Raman tensors and χ⁽²⁾ with their ground state (8 atoms, 4×4×4 k-mesh, 9×9×9 k-mesh for the density and further k-points of its own for the field's response): 17 min on 16 vCPUs (AMD EPYC)."]}}